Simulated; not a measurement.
{"formula": "TaV2Se6", "space_group": "C2/m", "property": "orbital make-up of the electronic states", "method": {"name": "r²SCAN+rVV10, with Löwdin's projections of the states", "program": "our DFT code", "known_error": "In our tests on 61 crystals, our DFT code and VASP agreed within 0.05 eV on a centre and 1 point on a share nine times in ten, but another choice of orbitals often changes a share by 10 to 60% of itself, and typically moves a centre by 0.1 eV, or by 0.3 for an early metal's d and 0.7 for a metal's p."}, "notes": ["Our DFT code projects the states on free atoms' orbitals, made orthogonal by Löwdin's method, and our own script averages over energy, so counts and shares are approximate.", "A shell's centre is the mean energy of the middle 80% of its filled states, over all its element's atoms, and its marks are the means around their 10% and 90% points. Its count includes its share of the bonds, so a formally empty shell has one too.", "Energies are from the Fermi level, and states are counted down to −17 eV. A shell may have gaps between its marks, so its centre is a mean and needn't be a level. Weight in a distant band can pull a mark far out, and the centre too.", "Densities of states are of both spins, and are converged to about 5%, except beside narrow peaks and in dips. Those at the Fermi level are averaged over about 0.1 eV, so beside a steep edge they take in its tail.", "The rest of the states lies in shells that aren't named, such as most elements' outer s, or in no orbital, as between the atoms. Most metals' empty p shells aren't projected on, so their neighbours' counts and shares take in part of that weight.", "These states are calculated without spin–orbit coupling, which would split Se 4p and Ta 5d.", "The remaining notes are on the crystal's structure and ground state.", "Without a U, r²SCAN+rVV10 can turn an insulating sulfide or selenide with moments into a metal, as r²SCAN did GaV₄S₈ in our tests, though most such metals had no gap in HSE06 either.", "r²SCAN+rVV10 can give a metal moments that are too large, or that the real one lacks, and can choose the wrong order."], "caution": "The crystal's structure or ground state is in some doubt; see the notes after the results.", "structure": {"cell": {"a": 16.073, "b": 3.497, "c": 7.488, "beta": 109.42}, "sites": [["Ta", "2a", 0, 0, 0], ["V", "4i", 0.3251, 0, 0.6557], ["Se", "4i", 0.1682, 0, 0.0932], ["Se", "4i", 0.166, 0, 0.5792], ["Se", "4i", 0.4964, 0, 0.7459]], "relaxed_in": "r²SCAN+rVV10", "starting_structure": "a calculated one from the Alexandria database"}, "values": {"filled_shells": {"Ta 5d": {"electrons_per_atom": 3.7, "centre_eV": null, "lower_mark_eV": null, "upper_mark_eV": -1.1}, "V 3d": {"electrons_per_atom": 3.8, "centre_eV": -2.15, "lower_mark_eV": -5.3, "upper_mark_eV": -0.3}, "Se 4p": {"electrons_per_atom": 4.4, "centre_eV": -3.15, "lower_mark_eV": -5.1, "upper_mark_eV": -1.3}}, "states_at_the_fermi_level_per_eV_per_atom": 0.21, "mean_states_per_eV_per_atom_in_ranges_from_the_fermi_level": {"−1.5 to 0 eV": 0.49, "−0.3 to 0 eV": 0.41, "0 to 0.3 eV": 0.42, "0 to 1.5 eV": 0.52}, "shares_at_the_fermi_level_percent": {"V 3d": 55, "Se 4p": 32, "Ta 5d": 11, "the rest": 2}, "states_at_the_fermi_level_per_eV_per_atom_of_its_element": {"Ta 5d": 0.21, "V 3d": 0.52, "Se 4p": 0.1}}, "ground_state": {"method": "r²SCAN+rVV10", "program": "our DFT code", "energy_above_hull_meV_per_atom": 16, "magnetic_order": "ferromagnetic", "kind_of_order_is_decided_in_this_method": false}, "notes_on_the_results": {"notes": ["Part of Ta 5d lies far down, among the s bands, which pull its lower mark down to −9.6 eV, and can pull its centre too, which comes out at −3.72 eV, so neither is given as a value.", "Within 1.5 eV of the Fermi level the density of states, per eV and atom and averaged over about 0.1 eV, is highest (0.82) at the upper end of that range. Within 1.5 eV of the Fermi level it is lowest (0.21) at the Fermi level.", "The remaining notes are on the crystal's structure and ground state.", "The magnetic order is undecided, since the lowest states are too close to rank with confidence.", "A distortion to a lower symmetry shifts atoms by up to 0.06 Å, which is averaged out in the structure that is given."]}, "run_times": {"this_property": ["Our DFT code, r²SCAN+rVV10 single point with density of states (36 atoms, 300 k-points, 1,083-point k-mesh for the density of states, spin-polarised): 17 min on 32 vCPUs (AMD EPYC)."]}}